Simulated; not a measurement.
{"formula": "MgCo6Ge6", "space_group": "P6/mmm", "property": "phonon spectrum", "method": {"name": "harmonic phonons by finite displacements in r²SCAN", "program": "Our DFT code for the forces and phonopy 4.13 for the interpolation, with our own scripts for the force constants and sums", "known_error": "In our tests of r²SCAN, 11 of 136 crystals with a measured structure had an imaginary mode, and in 7 crystals whose lowest mode was at 20i to 73i cm⁻¹, VASP's lay within 9 cm⁻¹ of it."}, "notes": ["The force constants are from frozen waves at 8 distinct wavevectors, on a superlattice that is at least 15 Å across.", "The electrons are smeared by 0.15 eV, which weakens any anomaly that comes from the Fermi surface.", "The zone's boundary is listed only where a wave doubles the cell.", "In a metal an imaginary mode can depend on the functional: in our test on a compound without moments, one of about 70i cm⁻¹ in r²SCAN was a real 75 in PBEsol.", "The k-points can move a metal's low modes far: in our tests a denser mesh raised one by half in one metal, and made a large imaginary one real in another.", "The dispersion's lines are in the reciprocal axes of the conventional cell, and run from Γ up to the wave that doubles the primitive cell. A point with * is interpolated, which is least sure for the lowest branches, and can make a real mode imaginary.", "A negative frequency is an imaginary one.", "The remaining notes are on the crystal's structure and ground state.", "r²SCAN puts the magnetic metals Cr, Fe and Co too low in energy beside many of their compounds, so one that has been made can seem unstable, most of all where that element is among its competing phases."], "caution": "Some of these results are doubtful; see the notes after them.", "values": {"has_imaginary_modes": true, "most_imaginary_frequency_cm-1": -101, "most_imaginary_at": "A", "highest_frequency_cm-1": 372, "optical_frequencies_at_gamma_cm-1": [-92, -88, 86, 86, 108, 112, 112, 122, 122, 149, 149, 157, 157, 164, 164, 166, 166, 170, 198, 198, 217, 217, 234, 245, 245, 253, 269, 275, 275, 290, 290, 293, 311, 343, 343, 372], "frequencies_at_zone_boundary_cm-1": {"A": [-101, -81, 56, 56, 71, 71, 109, 109, 128, 128, 138, 138, 143, 152, 154, 154, 155, 155, 160, 160, 188, 206, 213, 217, 217, 220, 224, 224, 230, 230, 282, 282, 284, 284, 301, 302, 360, 362, 366], "M": [-51, -48, 62, 90, 109, 116, 122, 130, 135, 137, 137, 143, 149, 152, 154, 156, 158, 158, 165, 169, 173, 191, 202, 207, 222, 228, 237, 242, 252, 256, 266, 275, 289, 293, 300, 314, 331, 335, 350], "L": [-49, -28, 73, 98, 105, 114, 118, 125, 135, 136, 143, 143, 149, 152, 155, 166, 167, 171, 172, 180, 183, 194, 202, 215, 217, 218, 228, 245, 249, 252, 260, 260, 260, 265, 312, 314, 343, 345, 361]}, "dispersion_cm-1": {"(ζ, 0, 0)": {"ζ = 0": [-92, -88, 0, 0, 0, 86, 86, 108, 112, 112, 122, 122, 149, 149, 157, 157, 164, 164, 166, 166, 170, 198, 198, 217, 217, 234, 245, 245, 253, 269, 275, 275, 290, 290, 293, 311, 343, 343, 372], "ζ = 1/4": [-71, -66, 59, 71, 77, 99, 107, 108, 122, 131, 135, 144, 149, 151, 151, 157, 158, 162, 165, 168, 181, 186, 190, 214, 223, 236, 247, 250, 251, 262, 265, 279, 289, 294, 296, 304, 337, 338, 363], "ζ = 1/2": [-51, -48, 62, 90, 109, 116, 122, 130, 135, 137, 137, 143, 149, 152, 154, 156, 158, 158, 165, 169, 173, 191, 202, 207, 222, 228, 237, 242, 252, 256, 266, 275, 289, 293, 300, 314, 331, 335, 350]}, "(ζ, ζ, 0)": {"ζ = 0": [-92, -88, 0, 0, 0, 86, 86, 108, 112, 112, 122, 122, 149, 149, 157, 157, 164, 164, 166, 166, 170, 198, 198, 217, 217, 234, 245, 245, 253, 269, 275, 275, 290, 290, 293, 311, 343, 343, 372], "ζ = 1/3*": [92, 92, 92, 94, 94, 103, 103, 118, 122, 125, 125, 135, 135, 148, 148, 154, 163, 163, 164, 174, 192, 200, 210, 210, 218, 218, 243, 243, 245, 245, 259, 284, 284, 289, 318, 318, 335, 335, 335], "ζ = 1/2": [-51, -48, 62, 90, 109, 116, 122, 130, 135, 137, 137, 143, 149, 152, 154, 156, 158, 158, 165, 169, 173, 191, 202, 207, 222, 228, 237, 242, 252, 256, 266, 275, 289, 293, 300, 314, 331, 335, 350]}, "(0, 0, ζ)": {"ζ = 0": [-92, -88, 0, 0, 0, 86, 86, 108, 112, 112, 122, 122, 149, 149, 157, 157, 164, 164, 166, 166, 170, 198, 198, 217, 217, 234, 245, 245, 253, 269, 275, 275, 290, 290, 293, 311, 343, 343, 372], "ζ = 1/4*": [-98, -83, 34, 34, 78, 81, 81, 110, 110, 124, 124, 137, 151, 151, 152, 152, 156, 156, 162, 162, 186, 206, 210, 210, 217, 217, 240, 240, 243, 252, 278, 278, 288, 288, 291, 309, 349, 357, 370], "ζ = 1/2": [-101, -81, 56, 56, 71, 71, 109, 109, 128, 128, 138, 138, 143, 152, 154, 154, 155, 155, 160, 160, 188, 206, 213, 217, 217, 220, 224, 224, 230, 230, 282, 282, 284, 284, 301, 302, 360, 362, 366]}}, "density_of_states": {"bin_width_cm-1": 20, "percent_of_modes": [0, 1, 1, 4, 4, 6, 10, 15, 9, 5, 5, 7, 9, 6, 4, 4, 2, 5, 1], "percent_imaginary": 3.6}, "mean_frequency_cm-1": null, "zero_point_energy_meV_per_atom": null, "vibrational_entropy_J_per_K_mol_atoms": null, "isochoric_heat_capacity_J_per_K_mol_atoms": null}, "structure": {"cell": {"a": 5.017, "c": 7.622}, "sites": [["Mg", "1a", 0, 0, 0], ["Co", "6i", 0.5, 0, 0.2502], ["Ge", "2c", "1/3", "2/3", 0], ["Ge", "2d", "1/3", "2/3", 0.5], ["Ge", "2e", 0, 0, 0.3373]], "relaxed_in": "r²SCAN", "starting_structure": "a measured one from the Crystallography Open Database"}, "ground_state": {"method": "r²SCAN", "program": "our DFT code", "energy_above_hull_meV_per_atom": 50, "magnetic_order": "none"}, "notes_on_the_results": {"notes": ["The imaginary modes weren't calculated again with more k-points, although too few can make one where the bands are steep.", "There are imaginary modes at 6 of the 8 wavevectors that were calculated. The lowest calculated mode is 101i cm⁻¹ at A. It has 100% of its kinetic energy on Co, and moves the atoms mostly perpendicular to c. Co moves furthest. So the crystal, as calculated, would distort at 0 K, unless zero-point motion prevents it. Heat can make such a structure stable, which harmonic phonons can't show.", "The sums over the modes don't count as values, since they need every mode to be real. With every imaginary mode, which is 3.6% of all, taken as a real one of the same size, the sums over the zone give a mean frequency of 191 cm⁻¹, a zero-point energy of 35.6 meV per atom, and at 298 K an entropy of 30.7 and a heat capacity of 23.0 J/(K·mol of atoms)."]}, "run_times": {"this_property": ["Our DFT code, r²SCAN single point (13 atoms, 1,152 k-points): 68 s on 4 vCPUs (Intel Xeon).", "Our DFT code, r²SCAN single point, 52 runs: from 47 s (13 atoms, 1,152 k-points) to 18 min (52 atoms, 288 k-points) on 16 vCPUs, summing to 6.2 h.", "phonopy, phonon spectrum and thermal properties from given force constants (13 atoms): 2 s on 4 vCPUs (Intel Xeon).", "phonopy, phonon density of states from given force constants (13 atoms): 2 s on 4 vCPUs (Intel Xeon).", "phonopy, phonon dispersion from given force constants (13 atoms): 2 s on 4 vCPUs (Intel Xeon).", "Together these used 99 vCPU-hours."]}}